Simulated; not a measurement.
{"formula": "BeP2O6", "space_group": "P2_1/c", "property": "Bader charges", "method": {"name": "r²SCAN, with Bader's analysis of the density", "program": "our DFT code", "known_error": "In our tests on over 100 crystals, our DFT code's and VASP's mean charges of an element differed by 0.01 e in the median, and by about 0.3 e at most, in perchlorates, where our DFT code's match a calculation with all the electrons."}, "notes": ["A Bader charge is not an oxidation state: in a salt it's usually smaller, and in an alloy it also counts how the atoms share the space.", "Our own script averages the atoms' charges, and gives any maximum of the density on a bond between two like atoms of a non-metal or metalloid to those atoms.", "The remaining notes are on the crystal's structure and ground state.", "The gap in r²SCAN is typically 20 to 30% too narrow, by our tests."], "values": {"mean_charges_e": {"Be": 1.78, "P": 3.91, "O": -1.6}, "mean_basin_volumes_Å3": {"Be": 1.4, "P": 2.8, "O": 16.2}}, "structure": {"cell": {"a": 4.858, "b": 12.877, "c": 7.263, "beta": 113.15}, "sites": [["Be", "4e", 0.1371, 0.0668, 0.2629], ["P", "4e", 0.467, 0.65, 0.4198], ["P", "4e", 0.4798, 0.6314, 0.8301], ["O", "4e", 0.2238, 0.5717, 0.3399], ["O", "4e", 0.2396, 0.5522, 0.7671], ["O", "4e", 0.2447, 0.1139, 0.4871], ["O", "4e", 0.2687, 0.1381, 0.1325], ["O", "4e", 0.3229, 0.7377, 0.8508], ["O", "4e", 0.4095, 0.1564, 0.8435]], "relaxed_in": "r²SCAN", "starting_structure": "a measured one from the Crystallography Open Database"}, "ground_state": {"method": "r²SCAN", "program": "our DFT code", "energy_above_hull_meV_per_atom": 0, "magnetic_order": "none"}, "run_times": {"this_property": ["Our DFT code, r²SCAN single point with Bader charges (36 atoms, 96 k-points): 28 s on 16 vCPUs (AMD EPYC)."]}}